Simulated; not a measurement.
{"formula": "HfN", "space_group": "Fm-3m", "property": "sound speeds, the Debye temperature, and rough estimates of the thermal conductivity", "method": {"name": "Christoffel's equation for sound, starting from the crystal as relaxed in r²SCAN", "program": "VASP 6.6.1", "run_in": "r²SCAN", "by_quantity": ["Debye temperature, longitudinal speed of sound, transverse speed of sound: r²SCAN, from the elastic constants"], "in_general": "The elastic constants, from strained cells in the ground state's own method, give the speeds and the Debye temperature. Cahill's model gives the conductivity of a glass, and Slack's formula a rough one for the crystal, with no scattering calculated and the anharmonicity guessed from Poisson's ratio. In our test on 51 measured crystals, with r²SCAN's elastic constants, Slack's was typically off by a factor of 2.6, either way. The ground state's own program gives the stresses. Our own scripts fit the elastic constants to them, and apply the published formulas."}, "structure": {"cell": {"a": 4.523}, "sites": [["Hf", "4a", 0, 0, 0], ["N", "4b", 0.5, 0.5, 0.5]], "relaxed_in": "r²SCAN", "starting_structure": "a measured one from the Crystallography Open Database"}, "values": {"longitudinal_sound_speed_of_a_polycrystal_in_km/s": 6.11, "shear_sound_speed_of_a_polycrystal_in_km/s": 3.48, "Debye_mean_of_the_sound_speeds_in_km/s": 3.83, "highest_sound_speed_in_any_direction_in_km/s": 6.74, "lowest_sound_speed_in_any_direction_in_km/s": 3.03, "acoustic_impedance_of_a_polycrystal_in_MRayl": 84.4, "Debye_temperature_from_the_elastic_constants_in_K": 504, "least_lattice_thermal_conductivity_at_300_K_by_Cahill's_model_in_W/(m_K)": 1.19, "lattice_thermal_conductivity_at_300_K_by_Slack's_formula_in_W/(m_K)": null}, "notes_on_the_results": {"notes": ["Sound, from the elastic constants by VASP's r²SCAN: in a polycrystal 6.11 km/s lengthwise and 3.48 in shear, from a bulk modulus of 292 GPa, a shear modulus of 167 GPa and a density of 13.82 g/cm³. Its acoustic impedance is 84.4 MRayl.", "The three waves' speeds in km/s are 6.74, 3.03 and 3.03 along a. Over all directions they range from 3.03 to 6.74.", "Debye temperature: 504 K, from a mean speed of 3.83 km/s, which is over the single crystal's directions and weights the slowest waves most.", "Cahill's model gives 1.19 W/(m K) at 300 K for the conductivity that its lattice would have as a glass, which is roughly the least that it could have.", "In r²SCAN it is a metal, whose electrons carry and scatter heat, so Slack's estimate is left out."]}, "run_times": {"this_calculation": ["The learned potential PET-OMat, finite-difference Hessian to precondition DFT's relaxation, 2 runs (2 atoms): 1 s each on 4 vCPUs (AMD EPYC).", "VASP, r²SCAN relaxation in a fixed cell for the elastic constants, 2 runs (2 atoms, 26×26×26 k-mesh, 1 step): 93 s to 2.4 min each on 16 vCPUs.", "Together these used 64 vCPU-minutes."]}}